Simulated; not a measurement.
{"material": "amorphous In₅₅Ge₂₁Sn₁₄W₁₀ oxide", "nominal_atomic_percent": {"Ge": 7.43, "In": 19.47, "O": 64.6, "Sn": 4.96, "W": 3.54}, "how_its_cells_were_made": "The learned potential PET-MAD-S 1.6 cooled 6 melts of about 101 atoms (starting temperature 3000 to 3800 K) at 67 to 83 K/ps, with its pressure corrected to DFT's, to 45% of their starting temperature, and then to 300 K in a few ps. VASP, in r²SCAN+rVV10 without spin, then relaxed each glass's atoms and volume at 0 K. Springs kept the hot anions from pairing. So fast a quench leaves more disorder than a real glass has, and the composition may really crystallise or unmix.", "cell": "Number 3 of 6. One cell's values scatter about the glass's.", "atoms_in_the_cell": {"Ge": 7, "In": 20, "O": 66, "Sn": 5, "W": 4}, "structure": {"method": "A learned potential's quench, last relaxed in r²SCAN+rVV10 by our DFT code.", "cubic_cell_side_angstrom": 11.001, "positions_angstrom": {"Ge": [[5.58, 10.74, 5.99], [10.92, 8.69, 3.4], [2.59, 9.84, 6.44], [7.42, 5.0, 4.61], [5.08, 3.29, 4.86], [6.84, 7.81, 6.31], [2.09, 9.84, 1.36]], "In": [[2.56, 1.96, 6.09], [8.58, 2.54, 2.45], [5.99, 0.5, 2.94], [10.61, 3.66, 6.1], [10.58, 10.52, 6.7], [9.27, 10.53, 1.04], [3.73, 6.18, 6.61], [5.15, 9.19, 8.87], [0.4, 0.89, 3.78], [1.92, 4.46, 8.72], [5.61, 3.17, 7.94], [2.24, 6.65, 0.96], [7.72, 8.23, 3.26], [0.52, 6.93, 6.27], [5.01, 5.29, 2.02], [1.65, 8.43, 9.01], [8.38, 5.46, 7.96], [8.13, 2.0, 5.73], [2.94, 1.97, 2.36], [10.06, 5.5, 3.21]], "O": [[8.85, 6.51, 9.74], [5.9, 3.55, 0.61], [5.58, 10.45, 10.48], [7.41, 1.63, 3.83], [8.83, 3.28, 7.51], [1.43, 3.43, 7.02], [1.11, 2.28, 1.12], [10.78, 10.02, 4.51], [3.41, 6.58, 2.85], [1.47, 0.24, 6.23], [4.42, 2.61, 6.43], [5.9, 7.75, 10.37], [2.21, 6.41, 5.23], [3.21, 9.44, 8.1], [7.47, 1.32, 1.0], [4.78, 7.21, 8.07], [2.86, 8.97, 4.95], [6.59, 3.64, 5.83], [9.56, 4.13, 1.61], [3.95, 9.38, 2.01], [6.64, 4.72, 8.92], [2.66, 0.16, 0.07], [5.53, 10.04, 4.35], [10.61, 7.25, 4.32], [4.98, 1.99, 9.53], [8.41, 9.43, 10.43], [1.36, 5.25, 10.53], [6.01, 9.37, 7.01], [1.35, 8.47, 2.38], [5.83, 7.54, 2.42], [0.89, 5.44, 2.06], [7.49, 7.53, 7.98], [10.09, 1.19, 10.48], [4.75, 1.23, 1.33], [2.46, 8.48, 0.0], [10.21, 5.55, 6.98], [6.1, 4.36, 3.53], [1.84, 2.37, 4.18], [8.08, 6.14, 3.34], [9.45, 9.06, 7.65], [9.83, 0.94, 2.45], [4.02, 4.66, 8.36], [6.63, 0.95, 6.64], [0.42, 10.42, 0.69], [3.92, 0.12, 6.33], [1.01, 8.86, 6.91], [1.58, 2.36, 9.56], [1.92, 6.51, 7.99], [8.84, 3.9, 4.47], [2.09, 0.08, 2.7], [7.87, 8.69, 5.21], [3.31, 4.02, 2.33], [3.91, 4.62, 5.01], [4.64, 1.91, 3.87], [9.53, 8.74, 2.28], [7.42, 6.02, 6.04], [10.11, 3.65, 9.79], [10.17, 1.6, 5.5], [10.77, 8.2, 9.79], [9.5, 0.86, 7.95], [0.42, 4.55, 4.44], [7.08, 9.89, 1.99], [7.49, 2.06, 9.62], [4.15, 5.81, 0.21], [5.27, 7.31, 5.35], [0.88, 10.75, 8.97]], "Sn": [[0.26, 3.97, 0.55], [5.2, 5.97, 9.54], [5.62, 9.0, 0.88], [2.26, 4.98, 3.8], [4.26, 8.25, 3.78]], "W": [[9.19, 2.17, 9.13], [1.1, 0.82, 10.37], [9.07, 8.25, 9.24], [5.91, 1.87, 0.07]]}}, "density": {"method": "The volume that VASP's r²SCAN+rVV10 gave after the learned potential's quench.", "known_error": "It was 4% from the measured density (root mean square) in 45 oxide glasses and dense films.", "g_per_cm3": 6.47}, "thermal_conductivity": {"method": "Calculated by the harmonic theory of Allen and Feldman, in r²SCAN+rVV10 without spin, by our plane-wave PAW DFT code. That relaxed the cell's atoms again at its volume, to 0.003 eV/Å, and found its force constants by perturbation theory, at 500 eV and Γ. They were interpolated to 4×4×4 wavevectors, with the long-ranged forces of the Born charges. A mode's diffusivity sums its couplings to the others by the heat flux, and we gave that sum's delta function a Gaussian's standard deviation of 1.1 meV, which is four spacings of the lower half of the modes. The modes have Bose–Einstein statistics, and the structure is frozen at every temperature. Anharmonicity, the long free paths of sound waves, any electrons' heat and a film's interfaces are left out.", "known_error": "It usually reads low, and it failed its check on films. For about 55 bulk oxide glasses at room temperature, it gave a median 0.8 of the measured value, and 0.65 to 1.1 for eight in ten. About a quarter of those were measured as diffusivities, which we multiplied by our own heat capacities. For 19 oxide and nitride films the median was 0.8 too, but that range was 0.5 to 1.6, and it predicted the changes between one laboratory's films no better than assuming none. In–Zn and In–Ga–Zn oxides read 0.45 to 0.75, and no oxide of Hf or Zr could be checked. Other temperatures are nearly unchecked, and the cold values can be much lower still, as Si₃N₄'s was at 100 K.", "at_300_k_w_per_m_k": 0.694, "along_x_y_and_z_at_300_k_w_per_m_k": [0.671, 0.695, 0.715], "by_temperature_w_per_m_k": {"100 K": 0.397, "150 K": 0.516, "200 K": 0.597, "250 K": 0.654, "300 K": 0.694, "400 K": 0.743, "500 K": 0.771, "600 K": 0.787}}, "dielectric_response": {"method": "Perturbation theory in r²SCAN+rVV10 by our DFT code, on a shifted 2×2×2 mesh, with the ions' part from the harmonic modes at Γ. One soft mode can dominate that part in a cell.", "known_error": "These weren't themselves checked against measurements. In 356 oxide cells both constants were a median 2% above those of a method in VASP, whose static constant erred by about 25% against measured oxides. That one was 1.6 to 1.8 times too high for five of nine films with much La or Zr, and only 0.4 to 0.6 of the four highest measured constants, those of Nb₂O₅, SrTa₂O₆, LaLuO₃ and a bismuth borate.", "electronic_dielectric_constant": 4.11, "static_dielectric_constant": 18.8, "mean_born_charges_e": {"Ge": 3.71, "In": 3.39, "O": -2.06, "Sn": 4.0, "W": 5.5}}, "run_times": ["r²SCAN+rVV10 relaxation, perturbation theory with a field and Allen–Feldman sums in our DFT code (102 atoms): 575 s on 16 vCPUs (AMD EPYC)."]}